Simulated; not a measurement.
{"formula": "LiSr2(CN2)Br3", "space_group": "Fd-3m", "property": "refractive index and optical absorption", "method": {"name": "r²SCAN by independent particles, moved to HSE06's gap, without excitons, local fields, phonons or spin–orbit coupling", "program": "dft", "known_error": "In our tests on 54 crystals with direct gaps over 1.2 eV, it missed the refractive index measured below the gap by 3% on average, while Abbe numbers were about a quarter too high, and absorption near the edge was often only half the measured."}, "notes": ["The onsets rest on HSE06's gap, which is too narrow in such halides, and leave out excitons, which lower a real edge and so take back part of that error. In our tests on five, that gap lay from 1.5 eV under the measured edge of absorption to 0.3 above it.", "The remaining notes are on the crystal's structure and ground state.", "The gap in r²SCAN is typically 20 to 30% too narrow, by our tests."], "values": {"refractive_index_at_long_wavelengths": 1.85, "electronic_permittivity": 3.42, "refractive_index_at_589_nm": 1.88, "abbe_number": 34, "onset_of_direct_absorption_at_1_per_μm_eV": 5.62, "onset_above_band_gap_eV": 0.39, "onset_of_direct_absorption_at_10_per_μm_eV": 6.01, "direct_absorption_at_589_nm_per_μm": 0, "efficiency_of_an_ideal_solar_cell_0.5_μm_thick_by_direct_absorption_percent": 0.0}, "structure": {"origin_choice": 2, "cell": {"a": 14.632}, "sites": [["Li", "16c", 0, 0, 0], ["Sr", "32e", 0.2783, 0.2783, 0.2783], ["C", "16d", 0.5, 0.5, 0.5], ["N", "32e", 0.4517, 0.4517, 0.4517], ["Br", "48f", 0.3211, 0.125, 0.125]], "relaxed_in": "r²SCAN", "starting_structure": "a calculated one from the Materials Project"}, "ground_state": {"method": "r²SCAN", "program": "dft", "energy_above_hull_meV_per_atom": 0, "magnetic_order": "none"}, "notes_on_the_results": {"notes": ["Every transition is moved up by 0.53 eV, which makes the least direct gap 5.23 eV, as in HSE06. That is also its band gap.", "The transition across r²SCAN's least direct gap, at Γ, is forbidden or nearly so: its Kane energy 2|p|²/m is under 0.01 eV. The first transition at that point whose mean Kane energy is 1 eV or more lies 0.36 eV higher.", "Direct absorption that is under 1 per μm, but can still matter in a thick piece, begins at the least direct gap of 5.23 eV.", "Up to 12 eV, the mean ε₂, smoothed, has peaks of 7.7 at 7.6 eV and 4.0 at 11.5 eV."]}, "run_times": {"this_property": ["HSE06 single point with band energies (36 atoms, 2×2×2 k-mesh, bands at 1 k-point): 35 s on 16 vCPUs (AMD EPYC).", "r²SCAN single point with independent-particle optics (36 atoms, 3×3×3 k-mesh, 187 empty bands): 2.9 min on 16 vCPUs (AMD EPYC).", "r²SCAN single point with independent-particle optics (36 atoms, 3×3×3 k-mesh, 1 k-point for the optics, 125 empty bands): 42 s on 4 vCPUs (AMD EPYC).", "Together these used 58 vCPU-minutes."]}}